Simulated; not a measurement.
{"material": "amorphous Al₂O₃", "defect": "interstitial Au", "method": "These results are calculated by density functional theory, in the hybrid HSE06 unless a key names another functional. The film is modelled by 6 periodic cells, with no surface, which were chosen from 8 for a low energy and a wide gap. First the learned potential PET-MAD-S 1.6 quenched them from the melt at about 60 K/ps, with springs to keep hot anions from pairing. r²SCAN then aged each by keeping whichever of over 100 local disturbances lowered it, and r²SCAN+rVV10 relaxed it to zero stress. Plain r²SCAN then relaxed its atoms once more. Each site is a random hollow of a cell. The film only relaxes about the defect, and isn't melted or annealed with it, so an impurity that was there during growth may be bonded otherwise. The search can move the defect by a bond or more, and to another place at each charge. Our plane-wave PAW DFT code relaxed each charge at fixed volume and spin, first in r²SCAN (500 eV) from distorted starts and from the neighbouring charges' structures, and then in HSE06 (450 eV) from the best of those, at the k-point (¼, ¼, ¼), with Γ too for the band edges. Spin–orbit coupling and zero-point motion are left out. Charged cells have Kumagai and Oba's correction, and vertical levels that of Gake et al., both in our own code, with the film's dielectric constants from perturbation theory in r²SCAN, at Γ in one to three of its cells.", "known_error": "In our tests, mostly on vacancies, H and main-group guests in oxides and nitrides, a site's thermodynamic level in HSE06 moved by 0.05 eV in VASP at the same structures (root mean square), by 0.2 in a cell four times as large, and by 0.2 with 60% more starts, which moved a mean of six sites by 0.1. Most hardly moved, and a few by 1 eV or more. Those starts moved HSE06's vertical levels by 0.4 eV, and formation energies in both HSE06 and r²SCAN by 0.2, apart from two sites in Si₃N₄. Where we compared them, HSE06's gaps of such cells lay from about 1.5 eV under measured ones (SiO₂ and AlN) to about 1 over (Nb₂O₅), so whether a level near an edge is in a real film's gap isn't settled.", "check_against_measurements": "In HSE06, eleven vertical levels in amorphous oxides were 0.9 eV from measured absorption, photoemission and detrapping energies (root mean square), which misses our bar of 0.6, though an absorption also has the attraction that these leave out. The error in a change was 1.2 eV, against 2.1 for predicting none. HSE06's thermodynamic levels in two silicate glasses failed against redox potentials in melts: under 80% of pairs were in order, and changes were worse than predicting none. A melt compensates each charge and these cells don't, and the errors follow the defect's charge, by about 1 eV for each unit.", "definitions": "A level is the Fermi level at which two relaxed charges are equal in energy, whatever barrier lies between them. A vertical level keeps the atoms of its first charge, and has no attraction between electron and hole. Each method's edges are its own highest filled and lowest empty levels of the same cell with nothing added. They can be tail states, and they and the film's own traps can lie on the miscoordinated atoms that a fast quench leaves. U is the level at which a charge gains an electron less that at which it loses one. It is given only at sites where every carrier is on or beside the defect, and the spin on the Au changes in both steps with no bond between anions made or broken, so its mean needn't be the difference of the mean levels. A carrier counts as spread if under about half of it lies in a sphere of 15 atoms' volume. So small a cell can't hold a shallow, hydrogen-like state. A state with no unpaired electron is spin-restricted. Each method has its own state of each charge, which is the lowest that it found, except that one with a spread carrier has to be 0.7 eV lower to count, and one with a carrier trapped elsewhere 0.5 eV. Charges that weren't tried can be lower, as the film itself can trap further carriers. A bond is any contact within 0.45 Å of the covalent radii's sum that no third atom bridges at over 80°. Formation energies have the Fermi level at the method's own valence edge, and exchange atoms with fcc Au. They leave out what the glass itself gained, where undoing the defect shows a gain. If the Au held all the change, its formal valence would be the charge. An atom's spin or share is that in its Voronoi cell.", "charges_tried": ["+3", "+2", "+1", "0", "−1"], "site": "3 of 6", "place_angstrom": [8.51, 5.14, 9.94], "the_host_cells_atoms_by_number_of_bonds_in_r2scan": {"Al": {"4": 24, "5": 19, "6": 1}, "O": {"2": 4, "3": 59, "4": 3}}, "structure_before_relaxing_made_from_the_r2scan_host": {"lattice_angstrom": [[10.36, -0.039, 0.271], [-0.034, 10.699, -0.003], [0.277, 0.0, 10.578]], "positions_angstrom": {"Al1": [6.64, 3.49, 2.89], "Al2": [4.87, 0.6, 7.61], "Al3": [2.27, 4.06, 1.76], "Al4": [3.29, 3.56, 9.6], "Al5": [0.26, 8.84, 6.88], "Al6": [3.86, 2.22, 3.16], "Al7": [3.17, 7.87, 3.93], "Al8": [5.97, -0.2, 2.23], "Al9": [10.06, 8.43, 10.14], "Al10": [8.07, 2.17, 9.55], "Al11": [4.71, -0.04, 4.65], "Al12": [8.14, 10.13, 8.16], "Al13": [0.46, 6.26, 5.13], "Al14": [3.46, 5.35, 4.43], "Al15": [5.37, 5.02, 0.51], "Al16": [1.55, 4.8, 7.58], "Al17": [7.13, 4.72, 5.48], "Al18": [10.1, 0.79, 10.67], "Al19": [1.89, 7.46, 0.78], "Al20": [8.29, 7.27, 4.02], "Al21": [7.85, 9.95, 4.78], "Al22": [5.95, 6.98, 3.01], "Al23": [2.87, 0.37, 9.79], "Al24": [0.23, 5.87, 2.11], "Al25": [1.54, 1.74, 7.71], "Al26": [4.91, 2.13, 0.48], "Al27": [2.73, 7.64, 8.69], "Al28": [7.89, 6.03, 0.9], "Al29": [6.01, 8.45, 6.64], "Al30": [8.56, 1.35, 2.71], "Al31": [9.77, 3.57, 4.16], "Al32": [2.48, 9.98, 6.29], "Al33": [5.62, 10.11, 9.77], "Al34": [0.95, 1.42, 2.79], "Al35": [4.57, 7.96, 0.97], "Al36": [2.71, 10.08, 2.18], "Al37": [9.54, 3.67, 7.27], "Al38": [4.51, 5.61, 7.4], "Al39": [10.14, 9.27, 2.44], "Al40": [4.81, 3.06, 5.75], "Al41": [7.15, 7.49, 9.43], "Al42": [9.93, 0.85, 5.75], "Al43": [10.46, 4.06, 10.46], "Al44": [6.22, 3.58, 8.28], "O45": [9.73, 6.1, 3.99], "O46": [8.01, 3.18, 8.09], "O47": [0.76, 10.31, 5.93], "O48": [9.71, 9.16, 8.56], "O49": [5.12, 10.07, 6.33], "O50": [7.03, 6.0, 4.34], "O51": [5.39, 2.39, 2.24], "O52": [5.5, 8.72, 2.36], "O53": [8.98, 8.91, 3.73], "O54": [2.1, 6.56, 4.51], "O55": [1.24, 0.91, 9.28], "O56": [1.8, 3.81, 10.6], "O57": [6.08, 3.57, 4.6], "O58": [1.96, 5.85, 1.54], "O59": [8.75, 4.0, 5.64], "O60": [3.99, 3.88, 0.65], "O61": [2.33, 10.07, 0.54], "O62": [8.89, 0.64, 4.27], "O63": [9.52, 5.29, 1.0], "O64": [4.83, 7.33, 7.3], "O65": [8.72, 0.54, 9.47], "O66": [9.81, 9.76, 0.74], "O67": [3.24, 9.4, 4.8], "O68": [7.5, 0.5, 1.72], "O69": [6.82, 5.84, 10.0], "O70": [4.52, 6.76, 4.11], "O71": [0.61, 4.18, 2.72], "O72": [6.48, 0.24, 8.48], "O73": [6.27, 4.9, 6.99], "O74": [6.35, -0.06, 4.04], "O75": [3.4, 4.04, 3.31], "O76": [10.36, 2.04, 7.15], "O77": [5.26, 6.37, 12.15], "O78": [8.5, 10.51, 6.46], "O79": [2.94, 0.8, 7.09], "O80": [3.82, 1.87, 9.85], "O81": [7.62, 7.09, 2.31], "O82": [2.41, 2.12, 2.14], "O83": [4.13, 1.72, 4.85], "O84": [1.13, 10.33, 2.92], "O85": [2.72, 6.01, 7.96], "O86": [10.08, 7.45, 6.29], "O87": [6.79, 4.61, 1.56], "O88": [3.88, 4.59, 5.97], "O89": [6.04, 8.53, 10.32], "O90": [5.19, 0.34, 0.63], "O91": [4.09, 0.24, 2.92], "O92": [7.08, 8.35, 5.21], "O93": [0.41, 2.14, 4.32], "O94": [2.04, 8.68, 7.39], "O95": [2.98, 8.29, 2.2], "O96": [10.09, 1.34, 1.84], "O97": [8.33, 3.04, 3.17], "O98": [6.45, 2.78, 9.97], "O99": [4.09, 10.17, 8.88], "O100": [7.21, 8.49, 7.98], "O101": [10.36, 4.52, 8.72], "O102": [8.67, 7.4, 10.3], "O103": [3.35, 7.56, -0.3], "O104": [0.7, 4.76, 6.04], "O105": [5.34, 2.32, 7.24], "O106": [2.33, 3.29, 8.04], "O107": [1.25, 7.65, 9.76], "O108": [4.68, 4.48, 8.83], "O109": [9.48, 2.62, 10.47], "O110": [10.73, 7.66, 2.03], "Au111": [8.51, 5.14, 9.94]}}, "gap_in_hse06_ev": 5.53, "gap_in_r2scan_ev": 4.41, "levels": [{"charges": "+3/+2", "above_valence_edge_in_hse06_ev": 0.44, "below_conduction_edge_in_hse06_ev": 5.08, "above_valence_edge_in_r2scan_ev": -0.39}, {"charges": "+2/+1", "above_valence_edge_in_hse06_ev": 0.25, "below_conduction_edge_in_hse06_ev": 5.28, "above_valence_edge_in_r2scan_ev": -0.58}, {"charges": "+1/0", "above_valence_edge_in_hse06_ev": 2.99, "below_conduction_edge_in_hse06_ev": 2.53, "above_valence_edge_in_r2scan_ev": 2.03}, {"charges": "0/−1", "above_valence_edge_in_hse06_ev": 2.96, "below_conduction_edge_in_hse06_ev": 2.57, "above_valence_edge_in_r2scan_ev": 2.02}, {"charges": "+3/+1", "above_valence_edge_in_hse06_ev": 0.35, "below_conduction_edge_in_hse06_ev": 5.18, "above_valence_edge_in_r2scan_ev": -0.48}, {"charges": "+1/−1", "above_valence_edge_in_hse06_ev": 2.98, "below_conduction_edge_in_hse06_ev": 2.55, "above_valence_edge_in_r2scan_ev": 2.03}], "vertical_levels": [{"from_charge": "+3", "to_charge": "+2", "above_valence_edge_in_hse06_ev": 2.22, "below_conduction_edge_in_hse06_ev": 3.31}, {"from_charge": "+2", "to_charge": "+3", "above_valence_edge_in_hse06_ev": -1.1, "below_conduction_edge_in_hse06_ev": 6.62, "notes_on_hse06": ["Here it lies within the valence band."]}, {"from_charge": "+2", "to_charge": "+1", "above_valence_edge_in_hse06_ev": 2.8, "below_conduction_edge_in_hse06_ev": 2.72}, {"from_charge": "+1", "to_charge": "0", "above_valence_edge_in_hse06_ev": 4.92, "below_conduction_edge_in_hse06_ev": 0.61}, {"from_charge": "0", "to_charge": "+1", "above_valence_edge_in_hse06_ev": 1.4, "below_conduction_edge_in_hse06_ev": 4.13}, {"from_charge": "0", "to_charge": "−1", "above_valence_edge_in_hse06_ev": 4.35, "below_conduction_edge_in_hse06_ev": 1.17}, {"from_charge": "−1", "to_charge": "0", "above_valence_edge_in_hse06_ev": 1.67, "below_conduction_edge_in_hse06_ev": 3.86}], "u_by_charge_in_hse06_ev": {"+2": -0.19, "+1": 2.74, "0": -0.04}, "states_in_hse06": [{"charge": "+3", "unpaired_electrons": 0, "carriers": "on or beside the defect", "lowest_of_the_charges_tried_at_fermi_levels": "below 0.35 eV", "formation_energy_in_r2scan_ev": 1.5, "correction_included_in_hse06_ev": 3.19, "bonds_of_the_added_Au": "O at 1.97, O at 2.01, O at 2.01, O at 2.05 Å", "other_minima": [{"uncorrected_energy_over_this_in_hse06_ev": 0.69, "unpaired_electrons": 2, "carriers": "some trapped elsewhere in the film"}], "unpaired_electrons_tried_in_either_method": [0, 2], "starts": {"HSE06": 2, "r²SCAN": 23}, "largest_force_ev_per_angstrom": 0.034, "relaxed_positions_of_atoms_that_moved_over_0.15_angstrom": {"Al8": [5.98, 0.02, 2.17], "Al9": [9.89, 8.3, 10.2], "Al13": [0.54, 6.21, 5.28], "Al14": [3.58, 5.37, 4.35], "Al16": [1.37, 4.9, 7.92], "Al17": [7.23, 4.74, 5.6], "Al20": [8.56, 7.22, 4.54], "Al21": [7.77, 9.98, 4.63], "Al22": [6.01, 7.52, 3.21], "Al24": [0.43, 5.86, 2.35], "Al27": [2.53, 7.68, 8.8], "Al28": [8.01, 5.99, 1.49], "Al29": [5.96, 8.39, 6.39], "Al37": [9.56, 3.53, 7.0], "Al38": [4.29, 5.51, 7.35], "Al40": [4.98, 3.2, 5.74], "Al41": [6.22, 7.41, 8.8], "Al43": [10.49, 3.98, 10.92], "Al44": [5.88, 3.45, 8.3], "O45": [9.84, 5.85, 4.17], "O46": [8.28, 3.64, 8.28], "O48": [9.52, 8.96, 8.59], "O50": [7.68, 6.34, 5.76], "O52": [5.62, 8.92, 2.18], "O56": [1.83, 3.78, 10.77], "O57": [6.14, 3.93, 4.43], "O58": [2.08, 5.87, 1.63], "O59": [8.69, 3.7, 5.52], "O62": [8.92, 0.58, 4.13], "O63": [9.57, 5.22, 1.43], "O64": [5.04, 7.15, 7.42], "O65": [8.75, 0.59, 9.31], "O66": [9.66, 9.62, 0.8], "O68": [7.52, 0.62, 1.56], "O69": [6.5, 5.77, 9.51], "O71": [0.78, 4.11, 2.78], "O73": [6.06, 4.5, 6.89], "O74": [6.36, 0.13, 3.96], "O75": [3.56, 4.07, 3.23], "O77": [5.51, 6.54, 12.14], "O81": [7.58, 6.72, 3.0], "O83": [4.3, 1.83, 4.83], "O86": [10.09, 7.59, 6.05], "O87": [6.85, 4.61, 1.39], "O89": [5.94, 8.51, 10.13], "O92": [6.68, 8.44, 4.79], "O97": [8.37, 3.06, 3.02], "O100": [7.1, 8.5, 7.75], "O101": [10.37, 4.94, 9.35], "O102": [8.6, 6.99, 10.53], "O104": [0.44, 4.86, 6.44], "O106": [2.02, 3.31, 8.2], "O107": [1.14, 7.62, 9.9], "O108": [4.41, 4.37, 8.71], "O110": [10.81, 7.64, 2.24], "Au111": [8.46, 5.4, 9.31]}}, {"charge": "+2", "unpaired_electrons": 1, "carriers": "on or beside the defect", "formation_energy_in_r2scan_ev": 1.12, "correction_included_in_hse06_ev": 1.64, "bonds_of_the_added_Au": "O at 2.06, O at 2.08, O at 2.21, O at 2.40 Å", "atoms_with_most_spin": [{"atom": "Au111", "spin": 0.51}, {"atom": "O102", "spin": 0.22, "from_the_added_atom_angstrom": 2.2, "bonds": "Al at 1.79, Al at 1.79, Au at 2.21 Å"}, {"atom": "O46", "spin": 0.12, "from_the_added_atom_angstrom": 2.4, "bonds": "Al at 1.81, Al at 1.84, Al at 2.03, Au at 2.40 Å"}], "unpaired_electrons_tried_in_either_method": [1], "starts": {"HSE06": 1, "r²SCAN": 18}, "largest_force_ev_per_angstrom": 0.004, "relaxed_positions_of_atoms_that_moved_over_0.15_angstrom": {"Al8": [5.98, 0.03, 2.19], "Al9": [9.88, 8.32, 10.23], "Al14": [3.59, 5.37, 4.36], "Al15": [5.36, 5.2, 0.55], "Al16": [1.41, 4.85, 7.84], "Al17": [7.26, 4.76, 5.59], "Al20": [8.55, 7.23, 4.51], "Al21": [7.78, 9.99, 4.64], "Al22": [6.0, 7.51, 3.19], "Al24": [0.42, 5.85, 2.3], "Al27": [2.52, 7.63, 8.8], "Al28": [8.03, 6.03, 1.44], "Al29": [5.98, 8.38, 6.39], "Al37": [9.52, 3.52, 7.07], "Al38": [4.36, 5.48, 7.37], "Al40": [5.0, 3.22, 5.75], "Al41": [6.19, 7.45, 8.83], "Al43": [10.47, 3.99, 10.79], "Al44": [6.06, 3.44, 8.28], "O45": [9.84, 5.86, 4.13], "O46": [8.08, 3.36, 8.16], "O48": [9.54, 8.94, 8.59], "O50": [7.7, 6.36, 5.75], "O52": [5.61, 8.94, 2.2], "O57": [6.15, 3.96, 4.43], "O59": [8.71, 3.72, 5.54], "O63": [9.59, 5.22, 1.34], "O64": [5.04, 7.16, 7.42], "O68": [7.53, 0.61, 1.59], "O69": [6.39, 5.86, 9.57], "O71": [0.78, 4.11, 2.77], "O73": [6.06, 4.55, 6.87], "O74": [6.37, 0.14, 3.98], "O75": [3.54, 4.08, 3.24], "O77": [5.47, 6.57, 12.18], "O81": [7.58, 6.72, 2.99], "O83": [4.31, 1.85, 4.84], "O86": [10.12, 7.58, 6.04], "O87": [6.85, 4.65, 1.39], "O89": [5.91, 8.56, 10.15], "O92": [6.7, 8.44, 4.78], "O97": [8.37, 3.08, 3.03], "O100": [7.09, 8.51, 7.76], "O101": [10.34, 4.79, 9.15], "O102": [8.57, 7.17, 10.66], "O104": [0.47, 4.82, 6.35], "O106": [2.1, 3.29, 8.16], "O107": [1.13, 7.61, 9.9], "O108": [4.49, 4.31, 8.69], "O110": [10.81, 7.64, 2.24], "Au111": [8.41, 5.48, 9.23]}}, {"charge": "+1", "unpaired_electrons": 0, "carriers": "on or beside the defect", "lowest_of_the_charges_tried_at_fermi_levels": "above 0.35 eV and below 2.98 eV", "formation_energy_in_r2scan_ev": 0.54, "correction_included_in_hse06_ev": 0.58, "bonds_of_the_added_Au": "O at 2.12, O at 2.20, Al at 2.90, Al at 2.96 Å", "other_minima": [{"uncorrected_energy_over_this_in_hse06_ev": 0.28, "unpaired_electrons": 0}], "unpaired_electrons_tried_in_either_method": [0, 2], "starts": {"HSE06": 2, "r²SCAN": 18}, "largest_force_ev_per_angstrom": 0.038, "relaxed_positions_of_atoms_that_moved_over_0.15_angstrom": {"Al31": [9.77, 3.42, 4.12], "O59": [8.79, 3.87, 5.57], "O73": [6.53, 5.02, 7.04], "O86": [10.09, 7.28, 6.55], "Au111": [8.31, 6.31, 7.17]}}, {"charge": "0", "unpaired_electrons": 1, "carriers": "on or beside the defect", "formation_energy_in_r2scan_ev": 2.58, "bonds_of_the_added_Au": "O at 2.30, Al at 2.76, Al at 2.80, Al at 2.82 Å", "atoms_with_most_spin": [{"atom": "Au111", "spin": 0.48}, {"atom": "O86", "spin": 0.11, "from_the_added_atom_angstrom": 2.3, "bonds": "Al at 1.70, Al at 1.71, Au at 2.30 Å"}], "unpaired_electrons_tried_in_either_method": [1], "starts": {"HSE06": 1, "r²SCAN": 15}, "largest_force_ev_per_angstrom": 0.014, "relaxed_positions_of_atoms_that_moved_over_0.15_angstrom": {"O73": [6.15, 4.75, 6.91], "O86": [10.23, 7.52, 6.28], "Au111": [8.52, 6.37, 7.32]}}, {"charge": "−1", "unpaired_electrons": 0, "carriers": "on or beside the defect", "lowest_of_the_charges_tried_at_fermi_levels": "above 2.98 eV", "formation_energy_in_r2scan_ev": 4.6, "correction_included_in_hse06_ev": -0.14, "bonds_of_the_added_Au": "Al at 2.61, Al at 2.65, Al at 2.72 Å", "unpaired_electrons_tried_in_either_method": [0], "starts": {"HSE06": 1, "r²SCAN": 13}, "largest_force_ev_per_angstrom": 0.02, "relaxed_positions_of_atoms_that_moved_over_0.15_angstrom": {"Al5": [0.32, 9.0, 6.88], "Al37": [9.45, 3.85, 7.26], "Al40": [4.94, 3.18, 5.81], "O47": [0.84, 10.51, 6.05], "O59": [8.75, 3.83, 5.54], "O73": [6.02, 4.61, 6.84], "O86": [10.38, 7.78, 6.02], "Au111": [8.47, 6.31, 7.25]}}]}